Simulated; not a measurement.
{"formula": "Pb3O(BO3)F", "space_group": "Pbcm", "property": "infrared spectrum", "method": {"name": "r²SCAN+rVV10, from the harmonic vibrations at Γ and the Born charges, with the response to a field in r²SCAN", "program": "dft", "known_error": "In our tests of r²SCAN on 200 measured infrared and Raman lines of 41 crystals, half of the frequencies were within 1.6% and nine in ten within 7%, soft ones worst, but no intensity was compared with a measurement."}, "notes": ["By symmetry, the optical modes are 14Ag + 16B1g + 13B2g + 11B3g, seen in Raman spectra alone; 12B1u + 15B2u + 13B3u, seen in infrared spectra alone; and 11Au, seen in neither.", "Only a few kinds of bond are examined in naming a mode's motion, so it may also stretch others.", "The lines are at their harmonic, transverse frequencies. Stability away from Γ wasn't calculated. Intensities are areas, averaged over directions and for a mole of the formula as it's written. A relative one has the largest as 100, and is null where symmetry forbids the line. Brackets give the direction of the field that is absorbed. Only the main shares of the kinetic energy are given.", "The values leave out spin–orbit coupling.", "The remaining notes are on the crystal's structure and ground state.", "The gap in r²SCAN+rVV10 is typically 20 to 30% too narrow, by our tests.", "With spin–orbit coupling a gap in r²SCAN+rVV10 is usually too narrow, so it needn't be nearer the real one than the gap without."], "caution": "Some of these results are doubtful; see the notes after them.", "values": {"infrared_active_lines": 40, "strongest_line_cm-1": 1219, "its_intensity_km_per_mol": 1686, "total_intensity_km_per_mol": 7204, "highest_polar_longitudinal_frequency_cm-1": 1283, "lines": [{"frequency_cm-1": 13, "symmetry": "B1u (∥ c)", "relative_intensity": 1, "raman_active": false, "kinetic_energy": "Pb 77%"}, {"frequency_cm-1": 24, "symmetry": "Au", "relative_intensity": null, "raman_active": false, "kinetic_energy": "Pb 89%"}, {"frequency_cm-1": 29, "symmetry": "B2g", "relative_intensity": null, "raman_active": true, "kinetic_energy": "Pb 95%"}, {"frequency_cm-1": 38, "symmetry": "Ag", "relative_intensity": null, "raman_active": true, "kinetic_energy": "Pb 95%"}, {"frequency_cm-1": 44, "symmetry": "B1g", "relative_intensity": null, "raman_active": true, "kinetic_energy": "Pb 82%"}, {"frequency_cm-1": 48, "symmetry": "B1u (∥ c)", "relative_intensity": 0, "raman_active": false, "kinetic_energy": "Pb 96%"}, {"frequency_cm-1": 51, "symmetry": "B2g", "relative_intensity": null, "raman_active": true, "kinetic_energy": "Pb 94%"}, {"frequency_cm-1": 53, "symmetry": "B1g", "relative_intensity": null, "raman_active": true, "kinetic_energy": "Pb 90%"}, {"frequency_cm-1": 54, "symmetry": "B2g", "relative_intensity": null, "raman_active": true, "kinetic_energy": "Pb 91%"}, {"frequency_cm-1": 54, "symmetry": "B3g", "relative_intensity": null, "raman_active": true, "kinetic_energy": "Pb 97%"}, {"frequency_cm-1": 56, "symmetry": "Au", "relative_intensity": null, "raman_active": false, "kinetic_energy": "Pb 99%"}, {"frequency_cm-1": 58, "symmetry": "B2u (∥ b)", "relative_intensity": 0, "raman_active": false, "kinetic_energy": "Pb 90%"}, {"frequency_cm-1": 63, "symmetry": "B3g", "relative_intensity": null, "raman_active": true, "kinetic_energy": "Pb 95%"}, {"frequency_cm-1": 64, "symmetry": "B2u (∥ b)", "relative_intensity": 3, "raman_active": false, "kinetic_energy": "Pb 87%"}, {"frequency_cm-1": 69, "symmetry": "Ag", "relative_intensity": null, "raman_active": true, "kinetic_energy": "Pb 87%"}, {"frequency_cm-1": 74, "symmetry": "B3g", "relative_intensity": null, "raman_active": true, "kinetic_energy": "Pb 89%"}, {"frequency_cm-1": 75, "symmetry": "Au", "relative_intensity": null, "raman_active": false, "kinetic_energy": "Pb 87%"}, {"frequency_cm-1": 76, "symmetry": "B3u (∥ a)", "relative_intensity": 0, "raman_active": false, "kinetic_energy": "Pb 96%"}, {"frequency_cm-1": 77, "symmetry": "Ag", "relative_intensity": null, "raman_active": true, "kinetic_energy": "Pb 91%"}, {"frequency_cm-1": 79, "symmetry": "B1u (∥ c)", "relative_intensity": 7, "raman_active": false, "kinetic_energy": "Pb 49%, F 42%"}, {"frequency_cm-1": 81, "symmetry": "B1g", "relative_intensity": null, "raman_active": true, "kinetic_energy": "Pb 95%"}, {"frequency_cm-1": 83, "symmetry": "B2g", "relative_intensity": null, "raman_active": true, "kinetic_energy": "F 81%"}, {"frequency_cm-1": 87, "symmetry": "B1g", "relative_intensity": null, "raman_active": true, "kinetic_energy": "Pb 47%, O 37%"}, {"frequency_cm-1": 90, "symmetry": "Au", "relative_intensity": null, "raman_active": false, "kinetic_energy": "Pb 97%"}, {"frequency_cm-1": 90, "symmetry": "B2u (∥ b)", "relative_intensity": 4, "raman_active": false, "kinetic_energy": "Pb 76%"}, {"frequency_cm-1": 90, "symmetry": "B2g", "relative_intensity": null, "raman_active": true, "kinetic_energy": "Pb 78%, O 21%"}, {"frequency_cm-1": 93, "symmetry": "B3u (∥ a)", "relative_intensity": 0, "raman_active": false, "kinetic_energy": "Pb 98%"}, {"frequency_cm-1": 102, "symmetry": "B2u (∥ b)", "relative_intensity": 3, "raman_active": false, "kinetic_energy": "F 47%, Pb 36%, O 15%"}, {"frequency_cm-1": 103, "symmetry": "B1g", "relative_intensity": null, "raman_active": true, "kinetic_energy": "Pb 53%, F 39%"}, {"frequency_cm-1": 103, "symmetry": "B3u (∥ a)", "relative_intensity": 14, "raman_active": false, "kinetic_energy": "F 57%, Pb 40%"}, {"frequency_cm-1": 104, "symmetry": "B1u (∥ c)", "relative_intensity": 3, "raman_active": false, "kinetic_energy": "Pb 67%, F 22%"}, {"frequency_cm-1": 105, "symmetry": "Ag", "relative_intensity": null, "raman_active": true, "kinetic_energy": "Pb 38%, F 36%, O 26%"}, {"frequency_cm-1": 110, "symmetry": "Ag", "relative_intensity": null, "raman_active": true, "kinetic_energy": "Pb 52%, F 39%"}, {"frequency_cm-1": 110, "symmetry": "B3u (∥ a)", "relative_intensity": 0, "raman_active": false, "kinetic_energy": "Pb 90%"}, {"frequency_cm-1": 121, "symmetry": "B3g", "relative_intensity": null, "raman_active": true, "kinetic_energy": "Pb 92%"}, {"frequency_cm-1": 122, "symmetry": "B2u (∥ b)", "relative_intensity": 13, "raman_active": false, "kinetic_energy": "F 55%, O 27%, Pb 16%"}, {"frequency_cm-1": 124, "symmetry": "B1g", "relative_intensity": null, "raman_active": true, "kinetic_energy": "Pb 39%, O 34%, F 23%"}, {"frequency_cm-1": 126, "symmetry": "B2g", "relative_intensity": null, "raman_active": true, "kinetic_energy": "O 67%, Pb 26%"}, {"frequency_cm-1": 130, "symmetry": "Ag", "relative_intensity": null, "raman_active": true, "kinetic_energy": "O 51%, Pb 33%"}, {"frequency_cm-1": 131, "symmetry": "Au", "relative_intensity": null, "raman_active": false, "kinetic_energy": "F 95%"}, {"frequency_cm-1": 133, "symmetry": "B2u (∥ b)", "relative_intensity": 4, "raman_active": false, "kinetic_energy": "Pb 64%, F 19%, O 16%"}, {"frequency_cm-1": 137, "symmetry": "B1g", "relative_intensity": null, "raman_active": true, "kinetic_energy": "F 52%, O 30%"}, {"frequency_cm-1": 138, "symmetry": "B1u (∥ c)", "relative_intensity": 15, "raman_active": false, "kinetic_energy": "O 81%", "motion": "shifts BO₃ groups"}, {"frequency_cm-1": 142, "symmetry": "Ag", "relative_intensity": null, "raman_active": true, "kinetic_energy": "Pb 69%, F 15%"}, {"frequency_cm-1": 144, "symmetry": "B2u (∥ b)", "relative_intensity": 18, "raman_active": false, "kinetic_energy": "O 66%, Pb 24%"}, {"frequency_cm-1": 150, "symmetry": "B3g", "relative_intensity": null, "raman_active": true, "kinetic_energy": "O 85%", "motion": "turns BO₃ groups"}, {"frequency_cm-1": 154, "symmetry": "Ag", "relative_intensity": null, "raman_active": true, "kinetic_energy": "F 69%, Pb 23%"}, {"frequency_cm-1": 155, "symmetry": "B3u (∥ a)", "relative_intensity": 1, "raman_active": false, "kinetic_energy": "Pb 58%, F 40%"}, {"frequency_cm-1": 163, "symmetry": "B1g", "relative_intensity": null, "raman_active": true, "kinetic_energy": "Pb 65%, F 32%"}, {"frequency_cm-1": 165, "symmetry": "B3u (∥ a)", "relative_intensity": 13, "raman_active": false, "kinetic_energy": "F 82%"}, {"frequency_cm-1": 178, "symmetry": "Au", "relative_intensity": null, "raman_active": false, "kinetic_energy": "O 82%", "motion": "turns BO₃ groups"}, {"frequency_cm-1": 182, "symmetry": "B3g", "relative_intensity": null, "raman_active": true, "kinetic_energy": "F 81%"}, {"frequency_cm-1": 191, "symmetry": "B1u (∥ c)", "relative_intensity": 4, "raman_active": false, "kinetic_energy": "O 76%", "motion": "shifts BO₃ groups"}, {"frequency_cm-1": 194, "symmetry": "B2g", "relative_intensity": null, "raman_active": true, "kinetic_energy": "O 82%", "motion": "shifts BO₃ groups"}, {"frequency_cm-1": 198, "symmetry": "B2u (∥ b)", "relative_intensity": 0, "raman_active": false, "kinetic_energy": "O 48%, F 36%"}, {"frequency_cm-1": 222, "symmetry": "B3u (∥ a)", "relative_intensity": 0, "raman_active": false, "kinetic_energy": "O 86%", "motion": "turns BO₃ groups"}, {"frequency_cm-1": 224, "symmetry": "B1g", "relative_intensity": null, "raman_active": true, "kinetic_energy": "O 85%", "motion": "stretches Pb–O"}, {"frequency_cm-1": 229, "symmetry": "B1u (∥ c)", "relative_intensity": 18, "raman_active": false, "kinetic_energy": "O 88%", "motion": "turns BO₃ groups"}, {"frequency_cm-1": 234, "symmetry": "B2u (∥ b)", "relative_intensity": 2, "raman_active": false, "kinetic_energy": "O 85%", "motion": "stretches Pb–O"}, {"frequency_cm-1": 252, "symmetry": "B1g", "relative_intensity": null, "raman_active": true, "kinetic_energy": "O 79%", "motion": "turns BO₃ groups"}, {"frequency_cm-1": 254, "symmetry": "B2g", "relative_intensity": null, "raman_active": true, "kinetic_energy": "O 84%", "motion": "stretches Pb–O"}, {"frequency_cm-1": 276, "symmetry": "B3g", "relative_intensity": null, "raman_active": true, "kinetic_energy": "O 82%", "motion": "shifts BO₃ groups"}, {"frequency_cm-1": 277, "symmetry": "Ag", "relative_intensity": null, "raman_active": true, "kinetic_energy": "O 75%", "motion": "stretches Pb–O"}, {"frequency_cm-1": 283, "symmetry": "Au", "relative_intensity": null, "raman_active": false, "kinetic_energy": "O 83%", "motion": "shifts BO₃ groups"}, {"frequency_cm-1": 294, "symmetry": "B3u (∥ a)", "relative_intensity": 15, "raman_active": false, "kinetic_energy": "O 71%", "motion": "shifts BO₃ groups"}, {"frequency_cm-1": 295, "symmetry": "B1g", "relative_intensity": null, "raman_active": true, "kinetic_energy": "O 82%", "motion": "turns BO₃ groups"}, {"frequency_cm-1": 297, "symmetry": "B2g", "relative_intensity": null, "raman_active": true, "kinetic_energy": "O 87%", "motion": "turns BO₃ groups"}, {"frequency_cm-1": 301, "symmetry": "Ag", "relative_intensity": null, "raman_active": true, "kinetic_energy": "O 93%", "motion": "stretches Pb–O"}, {"frequency_cm-1": 313, "symmetry": "B2u (∥ b)", "relative_intensity": 6, "raman_active": false, "kinetic_energy": "O 89%", "motion": "stretches Pb–O"}, {"frequency_cm-1": 326, "symmetry": "B1u (∥ c)", "relative_intensity": 1, "raman_active": false, "kinetic_energy": "O 85%", "motion": "turns BO₃ groups"}, {"frequency_cm-1": 332, "symmetry": "B2u (∥ b)", "relative_intensity": 1, "raman_active": false, "kinetic_energy": "O 94%", "motion": "turns BO₃ groups"}, {"frequency_cm-1": 366, "symmetry": "B3u (∥ a)", "relative_intensity": 0, "raman_active": false, "kinetic_energy": "O 96%", "motion": "stretches Pb–O"}, {"frequency_cm-1": 378, "symmetry": "B1g", "relative_intensity": null, "raman_active": true, "kinetic_energy": "O 93%", "motion": "stretches Pb–O"}, {"frequency_cm-1": 406, "symmetry": "B3u (∥ a)", "relative_intensity": 21, "raman_active": false, "kinetic_energy": "O 93%", "motion": "stretches Pb–O"}, {"frequency_cm-1": 414, "symmetry": "B1g", "relative_intensity": null, "raman_active": true, "kinetic_energy": "O 92%", "motion": "stretches Pb–O"}, {"frequency_cm-1": 449, "symmetry": "B2u (∥ b)", "relative_intensity": 10, "raman_active": false, "kinetic_energy": "O 93%", "motion": "stretches Pb–O"}, {"frequency_cm-1": 462, "symmetry": "Ag", "relative_intensity": null, "raman_active": true, "kinetic_energy": "O 95%", "motion": "stretches Pb–O"}, {"frequency_cm-1": 470, "symmetry": "B1u (∥ c)", "relative_intensity": 34, "raman_active": false, "kinetic_energy": "O 96%", "motion": "stretches Pb–O"}, {"frequency_cm-1": 474, "symmetry": "B2g", "relative_intensity": null, "raman_active": true, "kinetic_energy": "O 96%", "motion": "stretches Pb–O"}, {"frequency_cm-1": 482, "symmetry": "Au", "relative_intensity": null, "raman_active": false, "kinetic_energy": "O 96%", "motion": "stretches Pb–O"}, {"frequency_cm-1": 526, "symmetry": "B3g", "relative_intensity": null, "raman_active": true, "kinetic_energy": "O 94%", "motion": "stretches Pb–O"}, {"frequency_cm-1": 581, "symmetry": "B1u (∥ c)", "relative_intensity": 3, "raman_active": false, "kinetic_energy": "O 85%", "motion": "bends BO₃ groups"}, {"frequency_cm-1": 589, "symmetry": "B2u (∥ b)", "relative_intensity": 0, "raman_active": false, "kinetic_energy": "O 87%", "motion": "bends BO₃ groups"}, {"frequency_cm-1": 592, "symmetry": "B2g", "relative_intensity": null, "raman_active": true, "kinetic_energy": "O 88%", "motion": "bends BO₃ groups"}, {"frequency_cm-1": 593, "symmetry": "B1g", "relative_intensity": null, "raman_active": true, "kinetic_energy": "O 88%", "motion": "bends BO₃ groups"}, {"frequency_cm-1": 594, "symmetry": "Au", "relative_intensity": null, "raman_active": false, "kinetic_energy": "O 94%", "motion": "bends BO₃ groups"}, {"frequency_cm-1": 595, "symmetry": "B3g", "relative_intensity": null, "raman_active": true, "kinetic_energy": "O 92%", "motion": "bends BO₃ groups"}, {"frequency_cm-1": 600, "symmetry": "B3u (∥ a)", "relative_intensity": 3, "raman_active": false, "kinetic_energy": "O 94%", "motion": "bends BO₃ groups"}, {"frequency_cm-1": 601, "symmetry": "Ag", "relative_intensity": null, "raman_active": true, "kinetic_energy": "O 93%", "motion": "bends BO₃ groups"}, {"frequency_cm-1": 700, "symmetry": "B1u (∥ c)", "relative_intensity": 0, "raman_active": false, "kinetic_energy": "B 76%, O 23%", "motion": "bends BO₃ groups"}, {"frequency_cm-1": 701, "symmetry": "B2u (∥ b)", "relative_intensity": 11, "raman_active": false, "kinetic_energy": "B 75%, O 24%", "motion": "bends BO₃ groups"}, {"frequency_cm-1": 741, "symmetry": "B2g", "relative_intensity": null, "raman_active": true, "kinetic_energy": "B 78%, O 22%", "motion": "bends BO₃ groups"}, {"frequency_cm-1": 742, "symmetry": "B1g", "relative_intensity": null, "raman_active": true, "kinetic_energy": "B 78%, O 22%", "motion": "bends BO₃ groups"}, {"frequency_cm-1": 915, "symmetry": "B3u (∥ a)", "relative_intensity": 0, "raman_active": false, "kinetic_energy": "O 100%", "motion": "stretches B–O symmetrically"}, {"frequency_cm-1": 915, "symmetry": "Au", "relative_intensity": null, "raman_active": false, "kinetic_energy": "O 100%", "motion": "stretches B–O symmetrically"}, {"frequency_cm-1": 925, "symmetry": "Ag", "relative_intensity": null, "raman_active": true, "kinetic_energy": "O 100%", "motion": "stretches B–O symmetrically"}, {"frequency_cm-1": 925, "symmetry": "B3g", "relative_intensity": null, "raman_active": true, "kinetic_energy": "O 100%", "motion": "stretches B–O symmetrically"}, {"frequency_cm-1": 1218, "symmetry": "B3g", "relative_intensity": null, "raman_active": true, "kinetic_energy": "B 75%, O 25%", "motion": "stretches B–O antisymmetrically"}, {"frequency_cm-1": 1218, "symmetry": "B1g", "relative_intensity": null, "raman_active": true, "kinetic_energy": "B 74%, O 26%", "motion": "stretches B–O antisymmetrically"}, {"frequency_cm-1": 1219, "symmetry": "Ag", "relative_intensity": null, "raman_active": true, "kinetic_energy": "B 75%, O 25%", "motion": "stretches B–O antisymmetrically"}, {"frequency_cm-1": 1219, "symmetry": "B1u (∥ c)", "relative_intensity": 100, "raman_active": false, "kinetic_energy": "B 75%, O 25%", "motion": "stretches B–O antisymmetrically"}, {"frequency_cm-1": 1220, "symmetry": "B2g", "relative_intensity": null, "raman_active": true, "kinetic_energy": "B 74%, O 26%", "motion": "stretches B–O antisymmetrically"}, {"frequency_cm-1": 1236, "symmetry": "Au", "relative_intensity": null, "raman_active": false, "kinetic_energy": "B 75%, O 25%", "motion": "stretches B–O antisymmetrically"}, {"frequency_cm-1": 1236, "symmetry": "B3u (∥ a)", "relative_intensity": 84, "raman_active": false, "kinetic_energy": "B 75%, O 25%", "motion": "stretches B–O antisymmetrically"}, {"frequency_cm-1": 1277, "symmetry": "B2u (∥ b)", "relative_intensity": 12, "raman_active": false, "kinetic_energy": "B 73%, O 27%", "motion": "stretches B–O antisymmetrically"}]}, "structure": {"cell": {"a": 7.541, "b": 6.449, "c": 11.978}, "sites": [["Pb", "4d", 0.1105, 0.0579, 0.25], ["Pb", "8e", 0.3349, 0.5326, 0.1052], ["B", "4c", 0.0237, 0.25, 0], ["O", "4c", 0.2066, 0.25, 0], ["O", "4d", 0.1907, 0.418, 0.25], ["O", "8e", 0.0671, 0.7047, 0.097], ["F", "4d", 0.4324, 0.7978, 0.25]], "relaxed_in": "r²SCAN+rVV10", "starting_structure": "a calculated one from the Materials Project"}, "ground_state": {"method": "r²SCAN+rVV10", "program": "dft", "energy_above_hull_meV_per_atom": 4, "magnetic_order": "none"}, "notes_on_the_results": {"notes": ["The second strongest line, at 1236 cm⁻¹, is 84% as strong as the strongest, so a small error could make them change places.", "The Born charges, as means over directions and each element's atoms, are 3.02 for Pb, 2.19 for B, −2.36 for O and −1.81 for F. A line's dipole needn't follow from the mean Born charges, since their principal values run from 2.50 to 3.76 for Pb, from 0.29 to 3.55 for B, from −3.17 to −1.29 for O and from −2.25 to −1.25 for F.", "The polar mode at 13 cm⁻¹ is so soft that a small error in the forces would move it far.", "The lowest vibration at Γ, at 13 cm⁻¹, is too near zero to tell whether the crystal would distort.", "The remaining notes are on the crystal's structure and ground state.", "The ground state's band edges weren't searched for again with spin–orbit coupling, so its gap with that may be too wide."]}, "run_times": {"this_property": ["r²SCAN+rVV10 finite-difference Γ-point phonons with their ground state (36 atoms, 36 k-points): 14 min on 16 vCPUs (Intel Xeon).", "r²SCAN DFPT permittivity and Born charges with their ground state (36 atoms, 36 k-points, further k-points of its own for the field's response): 66 s on 16 vCPUs (Intel Xeon).", "Together these used 4.0 vCPU-hours."]}}